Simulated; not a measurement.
{"reaction": "[Fe(H₂O)₆]²⁺ + NH₃ ⇌ [Fe(NH₃)(H₂O)₅]²⁺ + H₂O", "what": "Binding of NH₃, to give Fe(II) with 1 × ammonia, at a net charge of +2", "ligand": {"name": "ammonia", "as_a_neutral_molecule": "NH₃", "SMILES_without_its_movable_protons,_and_with_its_donors_numbered": "[NH3:1]"}, "about": "An equilibrium in water at 25 °C and infinite dilution, of the sort that decides what wet etches, cleans and polishes dissolve and keep in solution. A complex here has one central atom, and is given in its lowest form found, with whatever number of bound waters that has. Ions and ligands are crossed to fill series, so many of these species would really precipitate, polymerise or react further, or form too slowly to be seen, and none of that is considered.", "series": ["Binding of NH₃, to give M(II) with 1 × ammonia, at a net charge of +2", "Binding of L, with a charge of 0, to give Fe(II) with 1 × L, at a net charge of +2", "Binding of NH₃, to give Fe(II) with n × ammonia, at a net charge of +2"], "method": {"solvent": "There are two models of the water, both inside a continuum. The fuller one gives each solute 12 explicit outer waters, beyond any that are bound to its centre. The other has no outer waters. The continuum has no hydrogen bonds, and hydrates small or highly charged ions too weakly, so without outer waters a reaction that neutralises charge is often too favourable by many powers of ten.", "structures": "The learned potential OrbMol-v2, with a cheap continuum and corrections from DFT, searched the number of bound waters, the donors, the protons' places, the shape and the conformation. The lowest forms were then relaxed in B3LYP-D4 by PySCF, in C-PCM water with SMD's radii, with def2-SVP on H to F, def2-TZVP on heavier atoms (less the main groups' f functions), and diffuse functions on N, chalcogens and halogens. They were ranked by their free energy in ωB97M-V, the main method, less 8 kJ/mol for each bound water, which is our estimate of its gain from outer waters. The lowest was given outer waters, as were any close second and any likely form with one or two more bound waters, which may last only among outer ones. The lowest of those was then taken, by that method and the potential's vibrations, or by DFT's own where those were in doubt. It's used in every method. The model with no outer waters uses the form from which that cluster was begun, which needn't be its own lowest. Except under its clusters, a species is described below as it is with no outer waters.", "outer_waters": "The learned potential searched about 250 arrangements of the outer waters on that form, and B3LYP-D4 relaxed the whole of the likeliest cluster in which the solute keeps its protons and ligands. Its vibrations are from one-sided differences of DFT's forces, less the potential's estimate of their anharmonic error. A solute X has the chemical potential of X(H₂O)₁₂, less that of (H₂O)₁₂ at a twelfth of the liquid's concentration. One minimum so stands for the liquid's many arrangements. Bound waters may come off as it relaxes, which leaves more than 12 outer ones, and those further ones are subtracted at water's own chemical potential. The solute's conformation isn't searched again among the waters, so it may keep an inner hydrogen bond that they would really open. A free ligand, or an ion with only water's ligands, usually has the mean of two or three independent searches. Any CCSD(T) value with outer waters is ωB97M-V's, plus what CCSD(T) changes in the reaction without them, in which each proton is for this counted as H₃O⁺ less H₂O. There is none if a species has another form among the waters.", "free_energies": "All methods share the terms for nuclear motion: a rigid rotor with B3LYP-D4's unscaled harmonic vibrations, from differences of its forces, with Grimme's free-rotor entropy for modes under about 100 cm⁻¹. Small imaginary wavenumbers, which waters' nearly free turns often give, count as real. The terms include the spin's multiplicity and the symmetry number, which for a complex and its clusters is that of its donors on the nearest ideal polyhedron, halved if it's chiral and its ligand isn't. A linear complex has the whole molecule's, if that is larger. Other forms, conformers and orbital degeneracy aren't counted. Solutes are at 1 mol/L, and water is the pure liquid.", "energies": "Final energies are single points by PySCF, in the def2-TZVPD basis with density fitting, in SMD's continuum of water at 25 °C, with SMD18's radii for Br and I and at least 2 Å for each metal. Elements past Kr have def2's scalar-relativistic core potentials, and there is no other relativity, no spin–orbit coupling and no counterpoise correction. The second continuum is C-PCM, with 1.2 times the van der Waals radii (1.32 Å for H, and at least 2.4 Å for metals) and no surface tensions. The values in a vacuum are on the same structures. There most ions with two or more negative charges don't bind their last electrons, which only the basis holds in. Open shells are unrestricted. Several fillings of the centre's open shell were tried where its levels lie close.", "water": "With outer waters, a water molecule's chemical potential is the step from (H₂O)₁₂ to (H₂O)₁₃, by the means of about 16 searches of each. Without them, it's that of one molecule in the continuum, at 55.34 mol/L.", "properties": "Charges, spins and Wiberg's bond orders are of ωB97M-V's orbitals in SMD, in intrinsic atomic orbitals that are built on the free atoms' Hartree–Fock orbitals. The frontier levels are that calculation's too, where the lowest empty one is often a diffuse state, and the dipole is about the centre of mass.", "tests": "Of 464 species that were searched again with twice the starts, 13 came out over 14 kJ/mol lower with outer waters, which is 2.5 powers of ten in a constant, and 13 as much higher. The largest fall was 25 kJ/mol. Of 925 searches of outer waters on ions that had several, 1 ended over 25 kJ/mol above their middle one, or the lower of two. Such a stray is left out, but wouldn't be noticed in a complex with a ligand, which nearly always has only one. In 189 reactions with no outer waters, ωB97M-V/def2-QZVPPD was 2.9 kJ/mol from the main method on average (4.2% of their free energies' mean size). In 189 reactions with no outer waters, ωB97M-V by Psi4 was 0.9 kJ/mol from the main method on average (1.3% of their free energies' mean size).", "runs": "The runs below include those on rival forms, whose warnings needn't apply to the forms that are used."}, "results": [{"model": "with 12 outer waters", "equation": "[Fe(H₂O)₆]²⁺ + NH₃ ⇌ [Fe(NH₃)(H₂O)₅]²⁺ + H₂O", "known_error": "Against 553 binding constants that were measured, or follow from measured constants, ωB97M-V's values with 12 outer waters were 2.5 powers of ten off on average (50% of their mean size), with a mean error of +1.8. The other methods' average misses were: PBE0-D3(BJ) 3.3, r²SCAN-D4 2.9, CCSD(T) 2.5 (on 131). Between like-charged cases that differ only in the ion or the ligand, the 2741 changes were off by 67% of their measured mean size, and 92% of the 1754 of a power of ten or more had the right sign. Within one oxidation state, the 2708 changes were off by 67% of their measured mean size, and 92% of the 1736 of a power of ten or more had the right sign. The check of ωB97M-V, whose marks were 2 powers of ten, 50% and 85%, was missed. For the 270 with a ligand that we class, like this one, as binding by one donor, the mean error was +0.3, with a standard deviation of 1.9. For the 78 with this case's charges, the mean error was +2.4, with a standard deviation of 1.8. For the 8 with this ion, the mean error was +4.6, with a standard deviation of 3.8. For the 23 with this ligand, the mean error was +1.3, with a standard deviation of 1.1.", "scatter": "Independent searches of one solute's outer waters scatter by about 6 kJ/mol, which here is a standard deviation of about 1.3 in the value.", "log₁₀ K of binding": {"ωB97M-V": 3.7, "PBE0-D3(BJ)": 4.3, "r²SCAN-D4": 3.6}, "agreement": "The 3 methods agree in sign, and span 0.7, or 19% of ωB97M-V's value. They share the structures and the model of the water, whose errors aren't in that spread."}, {"model": "with no outer waters", "equation": "[Fe(H₂O)₆]²⁺ + NH₃ ⇌ [Fe(NH₃)(H₂O)₅]²⁺ + H₂O", "known_error": "Against 553 binding constants that were measured, or follow from measured constants, ωB97M-V's values with no outer waters were 9.3 powers of ten off on average (185% of their mean size), with a mean error of +9.3. The other methods' average misses were: PBE0-D3(BJ) 10.0, r²SCAN-D4 10.1, LC-ωPBE-D3(BJ) 10.4, CCSD(T) 9.1 (on 188). Between like-charged cases that differ only in the ion or the ligand, the 2741 changes were off by 121% of their measured mean size, and 93% of the 1754 of a power of ten or more had the right sign. Within one oxidation state, the 2708 changes were off by 120% of their measured mean size, and 93% of the 1736 of a power of ten or more had the right sign. The check of ωB97M-V, whose marks were 2 powers of ten, 50% and 85%, was missed. For the 270 with a ligand that we class, like this one, as binding by one donor, the mean error was +6.9, with a standard deviation of 5.1. For the 78 with this case's charges, the mean error was +4.3, with a standard deviation of 3.5. For the 8 with this ion, the mean error was +8.9, with a standard deviation of 8.7. For the 23 with this ligand, the mean error was +3.0, with a standard deviation of 1.5.", "log₁₀ K of binding": {"ωB97M-V": 4.5, "PBE0-D3(BJ)": 5.2, "r²SCAN-D4": 4.8, "LC-ωPBE-D3(BJ)": 5.4}, "agreement": "The 4 methods agree in sign, and span 0.9, or 20% of ωB97M-V's value. They share the structures and the model of the water, whose errors aren't in that spread.", "in_another_continuum": {"ωB97M-V in C-PCM": 4.9}}], "free_energy's_parts_kJ_per_mol": {"ωB97M-V energy in a vacuum": -64.4, "ωB97M-V SMD solvation": 30.2, "B3LYP-D4 nuclear motion, with spin and symmetry": 8.5, "total with no outer waters": -25.6, "ωB97M-V change to the model with outer waters": 4.8, "total with 12 outer waters": -20.9}, "species": [{"species": "[Fe(H₂O)₆]²⁺", "spin": "quintet", "spins_tried": ["quintet"], "ωB97M-V_⟨S²⟩": 6.005, "coordination_number": 6, "shape": "octahedral", "bonds_to_the_centre": [{"donor": "H₂O", "B3LYP-D4_lengths_Å": [2.141, 2.148, 2.154, 2.154, 2.155, 2.157], "ωB97M-V_bond_orders": [0.17, 0.17, 0.16, 0.16, 0.16, 0.16]}], "ωB97M-V_charges_e": {"Fe": 1.45, "H₂O, on average": 0.09}, "ωB97M-V_spin_on_the_centre": 3.8, "most_positive_proton": {"on": "O", "ωB97M-V_charge_e": 0.437, "B3LYP-D4_bond_length_Å": 0.971}, "ωB97M-V_levels_eV": {"highest filled": -8.986, "lowest empty": 0.289}, "ωB97M-V_dipole_D": 6.34, "ωB97M-V_SMD_solvation_energy_kJ_per_mol": -913.9, "B3LYP-D4_zero_point_energy_kJ_per_mol": 380.4, "symmetry_number": 24, "searched": {"relaxations by the learned potential": 264, "constitutions ranked by DFT": 10, "forms that DFT began to relax": 6}, "other_forms": [{"form": "[Fe(H₂O)₅]²⁺", "spin": "quintet", "shape": "trigonal bipyramidal", "donors": {"H₂O": 5}, "free_energy_above_it_with_no_outer_waters_kJ_per_mol": {"ωB97M-V": 20.1, "PBE0-D3(BJ)": 16.0, "r²SCAN-D4": 21.0, "LC-ωPBE-D3(BJ)": 14.2}}], "its_clusters_with_outer_waters": [{"hydrogen_bonds_given_to_the_outer_waters": 12, "hydrogen_bonds_taken_from_them": 2, "ωB97M-V_charge_on_them_e": 0.67, "B3LYP-D4_bonds_to_the_centre_Å": {"H₂O": [2.131, 2.146, 2.166, 2.175, 2.197, 2.209]}, "ωB97M-V_chemical_potential_less_that_with_no_outer_waters_kJ_per_mol": -25.3}, {"hydrogen_bonds_given_to_the_outer_waters": 11, "hydrogen_bonds_taken_from_them": 3, "ωB97M-V_charge_on_them_e": 0.6, "B3LYP-D4_bonds_to_the_centre_Å": {"H₂O": [2.154, 2.155, 2.157, 2.172, 2.178, 2.193]}, "ωB97M-V_chemical_potential_less_that_with_no_outer_waters_kJ_per_mol": -16.6}, {"hydrogen_bonds_given_to_the_outer_waters": 12, "hydrogen_bonds_taken_from_them": 3, "ωB97M-V_charge_on_them_e": 0.61, "B3LYP-D4_bonds_to_the_centre_Å": {"H₂O": [2.089, 2.152, 2.157, 2.18, 2.237, 2.241]}, "ωB97M-V_chemical_potential_less_that_with_no_outer_waters_kJ_per_mol": -15.1}]}, {"species": "NH₃", "spin": "singlet", "most_positive_proton": {"on": "N", "ωB97M-V_charge_e": 0.304, "B3LYP-D4_bond_length_Å": 1.023}, "ωB97M-V_most_negative_donor's_charge_e": -0.91, "ωB97M-V_levels_eV": {"highest filled": -10.225, "lowest empty": 1.528}, "ωB97M-V_dipole_D": 2.06, "ωB97M-V_SMD_solvation_energy_kJ_per_mol": -13.8, "B3LYP-D4_zero_point_energy_kJ_per_mol": 88.7, "symmetry_number": 3, "searched": {"relaxations by the learned potential": 88, "constitutions ranked by DFT": 1, "forms that DFT began to relax": 1}, "its_clusters_with_outer_waters": [{"hydrogen_bonds_given_to_the_outer_waters": 0, "hydrogen_bonds_taken_from_them": 1, "ωB97M-V_charge_on_them_e": -0.11, "ωB97M-V_chemical_potential_less_that_with_no_outer_waters_kJ_per_mol": 13.4}, {"hydrogen_bonds_given_to_the_outer_waters": 0, "hydrogen_bonds_taken_from_them": 1, "ωB97M-V_charge_on_them_e": -0.12, "ωB97M-V_chemical_potential_less_that_with_no_outer_waters_kJ_per_mol": 7.4}, {"hydrogen_bonds_given_to_the_outer_waters": 1, "hydrogen_bonds_taken_from_them": 1, "ωB97M-V_charge_on_them_e": -0.1, "ωB97M-V_chemical_potential_less_that_with_no_outer_waters_kJ_per_mol": 12.0}]}, {"species": "[Fe(NH₃)(H₂O)₅]²⁺", "spin": "quintet", "spins_tried": ["quintet"], "ωB97M-V_⟨S²⟩": 6.006, "coordination_number": 6, "shape": "octahedral", "opposite_each_other": ["H₂O and H₂O", "H₂O and H₂O", "H₂O and NH₃"], "bonds_to_the_centre": [{"donor": "NH₃", "B3LYP-D4_lengths_Å": [2.146], "ωB97M-V_bond_orders": [0.23]}, {"donor": "H₂O", "B3LYP-D4_lengths_Å": [2.165, 2.172, 2.178, 2.181, 2.183], "ωB97M-V_bond_orders": [0.15, 0.15, 0.15, 0.15, 0.15]}], "ωB97M-V_charges_e": {"Fe": 1.43, "NH₃": 0.14, "H₂O, on average": 0.09}, "ωB97M-V_spin_on_the_centre": 3.79, "most_positive_proton": {"on": "O", "ωB97M-V_charge_e": 0.434, "B3LYP-D4_bond_length_Å": 0.971}, "ωB97M-V_levels_eV": {"highest filled": -8.852, "lowest empty": 0.347}, "ωB97M-V_dipole_D": 2.15, "ωB97M-V_SMD_solvation_energy_kJ_per_mol": -866.8, "B3LYP-D4_zero_point_energy_kJ_per_mol": 416.2, "symmetry_number": 4, "searched": {"relaxations by the learned potential": 264, "constitutions ranked by DFT": 10, "forms that DFT began to relax": 6}, "other_forms": [{"form": "[Fe(NH₃)(H₂O)₄]²⁺", "spin": "quintet", "shape": "trigonal bipyramidal", "donors": {"NH₃": 1, "H₂O": 4}, "free_energy_above_it_with_no_outer_waters_kJ_per_mol": {"ωB97M-V": 13.5, "PBE0-D3(BJ)": 9.5, "r²SCAN-D4": 13.8, "LC-ωPBE-D3(BJ)": 7.8}}], "B3LYP-D4_harmonic_wavenumbers_cm⁻¹": "46 49 79 87 91 102 104 116 127 129 131 134 140 151 162 232 240 290 293 318 326 342 347 355 370 396 488 514 517 522 529 547 557 1200 1575 1578 1579 1580 1582 1583 1585 3449 3559 3561 3749 3755 3755 3756 3756 3824 3830 3831 3832 3832", "B3LYP-D4_atoms_Å": "Fe 0.000 0.000 0.000; N -2.138 0.128 0.145; H -2.453 1.102 0.152; H -2.500 -0.302 1.001; H -2.615 -0.328 -0.637; O 2.164 -0.159 -0.189; O 0.280 2.146 0.052; O -0.024 -2.170 -0.082; O 0.253 -0.031 2.166; O -0.123 0.029 -2.179; H 0.701 2.571 -0.712; H -0.104 0.896 -2.616; H -0.337 -2.657 0.697; H 0.271 -0.899 2.600; H 2.505 -1.064 -0.101; H -0.354 0.510 2.696; H 0.710 2.531 0.833; H -0.462 -2.584 -0.843; H 0.527 -0.513 -2.656; H 2.686 0.375 0.431", "its_clusters_with_outer_waters": [{"hydrogen_bonds_given_to_the_outer_waters": 10, "hydrogen_bonds_taken_from_them": 3, "ωB97M-V_charge_on_them_e": 0.51, "B3LYP-D4_bonds_to_the_centre_Å": {"NH₃": [2.164], "H₂O": [2.155, 2.181, 2.185, 2.22, 2.236]}, "ωB97M-V_chemical_potential_less_that_with_no_outer_waters_kJ_per_mol": -12.3}], "the_first_cluster's_B3LYP-D4_atoms_Å": "Fe 0.000 0.000 0.000; N -1.892 -0.835 -0.638; H -2.148 -1.677 -0.116; H -1.888 -1.097 -1.627; H -2.655 -0.166 -0.511; O 1.984 0.734 0.547; O -0.820 1.987 -0.369; O 0.784 -2.047 0.354; O -0.693 0.090 2.039; O 0.865 -0.015 -2.062; H -0.488 2.324 -1.227; H 0.842 0.908 -2.411; H 0.718 -2.252 1.314; H -0.286 -0.621 2.581; H 2.652 0.357 -0.077; H -0.562 0.934 2.539; H -0.591 2.703 0.273; H 0.285 -2.747 -0.147; H 1.825 -0.235 -2.009; H 2.287 0.466 1.456; O -0.484 -2.042 -3.341; H 0.047 -1.290 -2.986; H -0.046 -2.307 -4.163; O 3.486 -0.428 -1.405; H 4.318 -0.133 -1.802; H 3.633 -1.342 -1.048; O -1.064 6.489 0.991; H -1.508 6.621 0.138; H -0.432 7.223 1.051; O 3.397 -2.797 -0.153; H 3.375 -3.599 -0.696; H 2.450 -2.590 0.041; O 0.799 2.677 -2.520; H 0.819 3.250 -3.301; H 1.445 3.048 -1.874; O 0.089 4.006 1.237; H 0.952 3.986 0.763; H -0.290 4.910 1.122; O 2.785 -0.083 3.002; H 3.729 -0.286 3.082; H 2.598 0.635 3.667; O -0.524 -3.780 -1.232; H -0.019 -4.582 -1.434; H -0.500 -3.238 -2.061; O 2.041 1.844 4.722; H 2.614 2.626 4.739; H 1.210 2.140 4.272; O 0.820 -1.951 3.083; H 1.625 -1.387 3.192; H 0.778 -2.539 3.852; O 2.281 3.347 -0.287; H 2.268 2.432 0.085; H 3.198 3.651 -0.220; O -0.258 2.430 3.371; H -0.129 3.088 2.637; H -1.002 2.760 3.897"}], "run_times": ["a search by a learned potential (OrbMol-v2, with a cheap continuum), with single points by B3LYP-D4 in C-PCM water in PySCF, 4 runs (3 to 23 atoms): 18 to 228 s each on 8 vCPUs (AMD EPYC, Intel Xeon).", "relaxation of the likeliest forms by B3LYP-D4 in C-PCM water, in PySCF, 3 runs (19 to 23 atoms): 346 to 1,499 s each on 8 vCPUs (AMD EPYC).", "a search by a learned potential (OrbMol-v2, with a cheap continuum), with single points and forces by B3LYP-D4 in C-PCM water in PySCF, 2 runs (22 to 23 atoms): 222 to 325 s each on 8 vCPUs (AMD EPYC).", "relaxation of the likeliest forms by B3LYP-D4 in C-PCM water, in PySCF, 2 runs (3 to 4 atoms): 17 to 23 s each on 4 vCPUs (AMD EPYC).", "vibrations by B3LYP-D4 in C-PCM water, in PySCF, 2 runs (3 to 4 atoms): 5 to 7 s each on 4 vCPUs (AMD EPYC).", "def2-TZVPD single points in PySCF, in four functionals in SMD water, and in ωB97M-V also in C-PCM and a vacuum, 10 runs (3 to 20 atoms): 11 to 610 s each on 4 vCPUs (AMD EPYC).", "vibrations by B3LYP-D4 in C-PCM water, in PySCF, 5 runs (16 to 20 atoms): 232 to 326 s each on 16 vCPUs (AMD EPYC).", "a search of outer waters by a learned potential (OrbMol-v2, with a cheap continuum), 7 runs (40 to 56 atoms): 514 to 1,347 s each on 32 vCPUs (AMD EPYC, Intel Xeon).", "relaxation with outer waters by B3LYP-D4 in C-PCM water, in PySCF, 7 runs (40 to 56 atoms): 252 to 2,263 s each on 16 vCPUs (AMD EPYC, Intel Xeon).", "vibrations with outer waters by B3LYP-D4 in C-PCM water, in PySCF, 15 runs (40 to 56 atoms): 763 to 2,012 s each on 32 vCPUs (AMD EPYC, Intel Xeon).", "def2-TZVPD single points in PySCF, in three functionals in SMD water, 4 runs (55 to 56 atoms): 1,197 to 1,434 s each on 16 vCPUs (AMD EPYC, Intel Xeon).", "def2-TZVPD single points in PySCF, in three functionals in SMD water, 3 runs (40 atoms): 663 to 699 s each on 8 vCPUs (AMD EPYC)."]}